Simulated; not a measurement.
{"material": "amorphous SiO₂/largely crystalline HfO₂ with an oxide layer of 50% La and 50% Lu, at 10.9×10¹⁴ cations/cm²", "family": "thinner and thicker dipole layers between amorphous silica and largely crystalline hafnia", "design": {"dopant": "La", "codopant": "Lu", "share": 50, "cations": 12}, "added_cations_1e14_per_cm2": {"La": 5.44, "Lu": 5.44}, "method": "Learned potentials made this structure. NEP89 quenched the two films, and PET-MAD relaxed them, and then, with every mass set to 25 u, melted the middle of the stack at 5000 K, held it at 3200 K for 4.5 ps, cooled it to 1400 K in 9 ps and then to 100 K, and relaxed it. r²SCAN at 500 eV (PAW, Γ point, dipole correction) then relaxed it for up to 12 steps, towards 0.12 eV/Å. Atoms tagged 0 stayed where the potentials put them, and those tagged 2 moved as one body. The undoped stacks' and crystalline oxides' values were calculated beforehand in the DFT code, with the same PAW files. A threshold shift is the vacuum step of a blank, which is the same stack with a layer of HfO₂, less this stack's. The blank's layer has as many cations as this one. What HSE06 adds to the blank is taken from a blank with eight. No cell was tested for whether bonds still join the silica to the hafnia.", "check_against_measurements": "At this dose the method failed its check. With La, Al and Y, mean shifts from the blank were 0.37 V off, where predicting no shift gives 0.29, though the three came out in the measured order. From the stack with no layer, which wasn't the check's zero, they were 0.20 V off. The measured values were interpolated or scaled from other doses, and the other elements and quantities are unchecked at this one. Measured with La alone, in other stacks: −55 mV for each 10¹⁴/cm² (Suarez-Segovia et al., IEEE Electron Device Letters), and −0.35 V from a cap of unknown dose (Sato et al., VLSI Symposium 2008). No measured shift was compared for Lu.", "limits": "There is no silicon channel, gate metal or fixed charge, and the layer was put at the interface by hand. The potentials have no explicit long-range electrostatics. PET-MAD's energies favour large dipoles more than r²SCAN's do, so it probably exaggerates differences between layers. The slab's free faces can set its gap. The melt's height is fixed by an assumed volume for each oxide, which the added thickness mostly repeats.", "note": "This is one small glass. Its step scatters from glass to glass by 0.6 to 1.2 V, depending on the layer, so only the mean of many is a prediction. A state's shares are as the DFT code divides it among the atoms, and another division would give other shares.", "zero_of_the_shifts": "The blank only adds HfO₂ to HfO₂, which should shift nothing, yet its vacuum step lies 0.41 ± 0.05 V from that of the stack with no layer, for an unknown cause. So the zero of these shifts is unsure by about that much, and those from the blank were mostly more negative than the measured ones.", "threshold_shift_of_all_cells_V": {"mean": -0.626, "standard_error": 0.07, "cells": 127, "mean_from_the_stack_with_no_layer": -0.213}, "r2SCAN": {"vacuum_step_hafnia_less_silica_eV": -1.726, "slab_gap_eV": 3.888, "highest_filled_state_shares": {"O": 0.9, "Si": 0.02, "Hf": 0.0, "Lu": 0.07, "La": 0.01}, "lowest_empty_state_shares": {"O": 0.39, "Si": 0.0, "Hf": 0.6, "Lu": 0.0, "La": 0.01}, "threshold_shift_V": -0.029, "largest_force_left_eV_per_angstrom": 0.077, "dopants": {"La": {"effective_coordination_number": 5.94, "oxygen_bond_angstrom": 2.459, "share_of_its_oxygens_on_Si": 0.43, "share_of_its_oxygens_on_Hf": 0.53}, "Lu": {"effective_coordination_number": 4.96, "oxygen_bond_angstrom": 2.178, "share_of_its_oxygens_on_Si": 0.5, "share_of_its_oxygens_on_Hf": 0.38}}, "Si_O_Si_bridges": 39, "oxygens_on_one_Si": 18, "O_O_bonds": 0}, "structure_from_the_learned_potentials": {"cell_angstrom": [10.5, 10.5, 31.0], "elements": "O Si O Si O O O O O O Si O Si O O O O Si O Si O O O Si O O Si O O O O Si Si Si O O Si O Si O O O O O O O Si Si Si O Si O Si Si O Si O O O O Si O Si Si O O O O O O Si O O Hf O O Hf Hf Hf Hf O Hf O O Hf O Hf Hf Hf Hf O Hf O O O Hf O O Hf Hf O O O O O O O O O O O Hf Hf O O O O O Hf O Hf Hf O Hf Hf O O O Hf O O O O O O O Hf O O O O O O O Lu Lu La La La O La Lu O Lu O O O La O O O La O O O O O O O O Lu O O Lu", "tags": "011100111010010010100100011001100000111000110001110100000111101111111011211212222112122221111221122112222122121211212221211211122221121111121211111111111111111111111111111111", "positions_angstrom": [[3.092, 1.121, 7.84], [1.072, 6.827, 14.863], [4.908, 6.192, 10.414], [10.335, 8.911, 11.59], [2.183, 6.984, 6.048], [3.866, 6.94, 8.089], [1.64, 2.442, 9.599], [1.419, 8.518, 11.706], [5.596, 0.011, 11.846], [9.058, 6.115, 8.758], [2.593, 9.589, 11.324], [5.565, 9.463, 7.681], [1.804, 0.98, 8.805], [1.64, 3.969, 11.939], [3.583, 2.873, 6.026], [0.832, 9.074, 6.687], [8.075, 0.186, 11.818], [8.568, 6.41, 7.247], [2.229, 10.307, 9.88], [7.041, 9.083, 8.243], [3.903, 4.361, 8.323], [6.758, 3.244, 17.096], [1.005, 6.893, 8.36], [4.42, 4.039, 6.808], [9.868, 6.897, 6.358], [5.375, 7.002, 12.872], [6.818, 0.05, 10.809], [9.535, 0.22, 5.679], [8.294, 2.97, 8.308], [9.277, 2.099, 10.448], [6.955, 9.205, 9.859], [8.001, 0.454, 6.212], [0.483, 0.132, 6.414], [3.167, 1.306, 6.234], [6.786, 10.088, 5.474], [8.024, 4.979, 6.625], [1.42, 5.612, 12.008], [6.836, 0.38, 17.008], [7.084, 9.247, 16.808], [7.524, 7.674, 7.489], [7.779, 2.079, 6.033], [0.487, 0.898, 7.86], [9.88, 8.269, 10.129], [0.775, 5.908, 13.5], [7.997, 10.326, 7.741], [5.934, 3.531, 7.015], [3.774, 6.914, 6.445], [7.869, 2.666, 9.866], [2.462, 3.517, 10.516], [2.417, 6.123, 15.481], [7.532, 3.424, 6.957], [2.941, 6.224, 12.321], [3.947, 5.738, 9.196], [5.308, 9.598, 6.084], [4.627, 8.132, 5.733], [0.841, 7.464, 6.836], [4.285, 0.281, 5.667], [6.786, 1.406, 9.898], [9.469, 8.433, 12.841], [0.034, 0.04, 11.516], [9.385, 1.154, 11.741], [4.343, 5.45, 5.98], [10.332, 6.812, 9.54], [4.259, 6.995, 11.713], [7.297, 3.824, 10.832], [10.179, 6.801, 15.765], [0.313, 6.016, 10.879], [2.597, 5.137, 10.018], [9.53, 2.029, 13.057], [1.712, 0.873, 5.602], [8.018, 4.033, 16.378], [3.839, 2.855, 10.917], [3.717, 3.087, 23.52], [6.404, 8.372, 19.889], [1.975, 4.973, 18.063], [8.918, 8.333, 25.474], [1.324, 8.428, 20.131], [10.214, 3.082, 25.102], [2.303, 8.334, 24.001], [4.966, 3.082, 25.104], [6.438, 10.082, 23.712], [6.44, 1.217, 20.289], [8.051, 2.526, 19.682], [8.967, 6.581, 23.516], [9.158, 10.043, 21.366], [8.917, 1.335, 25.474], [10.214, 6.582, 25.102], [10.216, 10.081, 25.103], [7.551, 1.332, 23.998], [1.526, 4.892, 19.972], [10.325, 8.339, 21.561], [4.027, 3.072, 21.356], [1.358, 8.171, 18.048], [8.966, 10.081, 23.517], [3.668, 8.335, 25.478], [5.319, 1.904, 16.34], [10.477, 10.096, 19.735], [3.668, 4.839, 25.478], [2.302, 4.835, 24.002], [4.079, 6.532, 21.379], [5.094, 8.294, 21.528], [0.858, 4.832, 25.524], [3.668, 1.336, 25.477], [8.918, 4.834, 25.475], [1.189, 6.584, 23.713], [0.157, 3.445, 20.316], [8.968, 3.083, 23.516], [6.111, 8.332, 25.522], [2.656, 3.006, 19.791], [6.44, 3.082, 23.713], [2.514, 10.121, 19.908], [4.966, 10.082, 25.103], [1.301, 1.344, 20.179], [7.763, 8.344, 21.804], [6.11, 1.332, 25.525], [1.204, 8.449, 14.768], [1.189, 3.083, 23.715], [1.189, 10.084, 23.714], [7.552, 4.832, 23.999], [7.771, 1.275, 21.897], [2.301, 1.334, 24.003], [9.027, 6.752, 21.34], [0.029, 6.365, 19.913], [7.551, 8.333, 23.999], [3.915, 10.06, 21.422], [5.121, 4.795, 21.433], [5.259, 10.132, 19.834], [3.717, 10.084, 23.519], [4.965, 6.582, 25.102], [6.438, 6.582, 23.712], [3.718, 6.585, 23.518], [8.006, 6.999, 19.612], [7.813, 10.127, 19.81], [0.86, 8.333, 25.526], [5.085, 1.314, 21.783], [2.568, 1.351, 21.845], [9.075, 2.921, 21.389], [5.346, 2.801, 19.708], [2.547, 4.838, 21.79], [0.86, 1.332, 25.526], [2.657, 6.746, 19.927], [6.11, 4.831, 25.524], [2.549, 8.405, 21.863], [1.818, 2.886, 15.274], [3.19, 4.32, 14.505], [9.579, 6.942, 17.841], [3.455, 6.911, 17.553], [2.04, 10.032, 16.582], [4.983, 9.202, 14.044], [4.897, 3.714, 13.389], [9.15, 0.9, 17.884], [2.47, 2.968, 17.403], [5.237, 6.648, 19.545], [4.477, 1.689, 12.48], [8.318, 5.243, 17.466], [6.189, 8.373, 17.818], [10.304, 1.265, 21.59], [6.759, 4.838, 12.794], [2.996, 0.104, 12.517], [7.079, 8.912, 15.209], [8.218, 4.832, 21.611], [6.683, 4.692, 19.312], [3.85, 8.491, 11.24], [0.98, 1.505, 18.136], [10.256, 0.249, 15.682], [7.729, 4.468, 14.856], [3.802, 8.719, 16.051], [9.248, 2.93, 16.454], [5.046, 1.039, 14.593], [3.737, 1.202, 17.23], [9.478, 8.827, 14.89], [4.21, 3.698, 16.273], [8.695, 8.898, 17.183], [10.392, 2.202, 14.872]]}, "structure_after_r2SCAN": {"cell_angstrom": [10.5, 10.5, 31.0], "elements": "O Si O Si O O O O O O Si O Si O O O O Si O Si O O O Si O O Si O O O O Si Si Si O O Si O Si O O O O O O O Si Si Si O Si O Si Si O Si O O O O Si O Si Si O O O O O O Si O O Hf O O Hf Hf Hf Hf O Hf O O Hf O Hf Hf Hf Hf O Hf O O O Hf O O Hf Hf O O O O O O O O O O O Hf Hf O O O O O Hf O Hf Hf O Hf Hf O O O Hf O O O O O O O Hf O O O O O O O Lu Lu La La La O La Lu O Lu O O O La O O O La O O O O O O O O Lu O O Lu", "tags": "011100111010010010100100011001100000111000110001110100000111101111111011211212222112122221111221122112222122121211212221211211122221121111121211111111111111111111111111111111", "positions_angstrom": [[3.092, 1.121, 7.84], [1.153, 6.867, 14.653], [4.945, 6.175, 10.381], [10.378, 8.884, 11.51], [2.183, 6.984, 6.048], [3.866, 6.94, 8.089], [1.608, 2.444, 9.575], [1.46, 8.488, 11.619], [5.595, -0.015, 11.748], [9.058, 6.115, 8.758], [2.628, 9.581, 11.288], [5.565, 9.463, 7.681], [1.804, 0.98, 8.805], [1.703, 3.941, 11.894], [3.583, 2.873, 6.026], [0.832, 9.074, 6.687], [8.09, 0.137, 11.776], [8.568, 6.41, 7.247], [2.243, 10.302, 9.857], [7.041, 9.083, 8.243], [3.903, 4.361, 8.323], [6.941, 3.288, 16.831], [1.005, 6.893, 8.36], [4.42, 4.039, 6.808], [9.868, 6.897, 6.358], [5.431, 7.0, 12.82], [6.844, 0.014, 10.759], [9.535, 0.22, 5.679], [8.294, 2.97, 8.308], [9.306, 1.976, 10.33], [6.976, 9.152, 9.851], [8.001, 0.454, 6.212], [0.483, 0.132, 6.414], [3.167, 1.306, 6.234], [6.786, 10.088, 5.474], [8.024, 4.979, 6.625], [1.493, 5.595, 11.872], [6.934, 0.422, 16.808], [7.202, 9.298, 16.577], [7.524, 7.674, 7.489], [7.779, 2.079, 6.033], [0.487, 0.898, 7.86], [9.908, 8.291, 10.046], [0.827, 5.913, 13.342], [7.997, 10.326, 7.741], [5.934, 3.531, 7.015], [3.774, 6.914, 6.445], [7.897, 2.6, 9.828], [2.477, 3.494, 10.456], [2.506, 6.173, 15.254], [7.532, 3.424, 6.957], [3.017, 6.19, 12.272], [3.947, 5.738, 9.196], [5.308, 9.598, 6.084], [4.627, 8.132, 5.733], [0.841, 7.464, 6.836], [4.285, 0.281, 5.667], [6.793, 1.364, 9.852], [9.477, 8.351, 12.704], [0.072, 0.015, 11.541], [9.391, 1.11, 11.672], [4.343, 5.45, 5.98], [10.332, 6.813, 9.506], [4.312, 6.992, 11.672], [7.358, 3.77, 10.771], [10.258, 6.841, 15.534], [0.324, 5.992, 10.811], [2.585, 5.152, 10.016], [9.47, 2.071, 12.925], [1.712, 0.873, 5.602], [8.217, 4.068, 16.141], [3.873, 2.843, 10.762], [3.852, 3.068, 23.162], [6.535, 8.356, 19.581], [2.042, 4.977, 17.746], [9.052, 8.314, 25.116], [1.445, 8.418, 19.811], [10.349, 3.063, 24.745], [2.438, 8.316, 23.644], [5.101, 3.064, 24.746], [6.573, 10.064, 23.354], [6.558, 1.197, 19.913], [8.19, 2.5, 19.345], [9.102, 6.563, 23.159], [9.278, 10.038, 21.018], [9.052, 1.316, 25.116], [10.349, 6.563, 24.744], [10.35, 10.063, 24.745], [7.686, 1.314, 23.641], [1.648, 4.885, 19.647], [10.441, 8.336, 21.221], [4.171, 3.054, 20.999], [1.41, 8.141, 17.754], [9.101, 10.062, 23.159], [3.803, 8.317, 25.12], [5.457, 1.984, 16.111], [10.612, 10.11, 19.416], [3.803, 4.82, 25.12], [2.437, 4.817, 23.645], [4.215, 6.508, 21.033], [5.219, 8.278, 21.205], [0.993, 4.814, 25.167], [3.803, 1.317, 25.119], [9.053, 4.815, 25.117], [1.324, 6.566, 23.356], [0.296, 3.427, 20.003], [9.103, 3.064, 23.158], [6.246, 8.313, 25.164], [2.79, 3.009, 19.459], [6.574, 3.063, 23.356], [2.642, 10.102, 19.55], [5.1, 10.063, 24.746], [1.428, 1.342, 19.858], [7.883, 8.33, 21.473], [6.245, 1.313, 25.167], [1.295, 8.483, 14.538], [1.324, 3.064, 23.357], [1.324, 10.066, 23.356], [7.687, 4.814, 23.641], [7.887, 1.26, 21.542], [2.436, 1.315, 23.645], [9.154, 6.741, 21.009], [0.159, 6.337, 19.638], [7.686, 8.314, 23.641], [4.044, 10.043, 21.062], [5.258, 4.767, 21.105], [5.378, 10.105, 19.497], [3.852, 10.065, 23.161], [5.1, 6.563, 24.745], [6.573, 6.563, 23.354], [3.852, 6.567, 23.16], [8.146, 7.013, 19.29], [7.934, 10.101, 19.48], [0.995, 8.314, 25.168], [5.222, 1.297, 21.421], [2.705, 1.33, 21.497], [9.201, 2.905, 21.038], [5.472, 2.787, 19.344], [2.688, 4.829, 21.456], [0.995, 1.313, 25.169], [2.789, 6.732, 19.594], [6.245, 4.813, 25.167], [2.678, 8.393, 21.519], [2.019, 2.885, 14.981], [3.3, 4.391, 14.241], [9.737, 6.987, 17.591], [3.624, 6.864, 17.244], [2.177, 10.051, 16.378], [5.11, 9.228, 13.872], [5.012, 3.736, 13.195], [9.29, 0.93, 17.583], [2.609, 2.999, 17.112], [5.38, 6.621, 19.234], [4.543, 1.718, 12.354], [8.512, 5.252, 17.24], [6.301, 8.369, 17.525], [10.427, 1.256, 21.262], [6.878, 4.894, 12.652], [3.034, 0.115, 12.463], [7.196, 8.979, 14.98], [8.341, 4.815, 21.263], [6.841, 4.69, 18.999], [3.888, 8.481, 11.206], [1.127, 1.518, 17.826], [10.401, 0.309, 15.438], [7.923, 4.541, 14.645], [3.912, 8.707, 15.85], [9.443, 2.975, 16.202], [5.199, 1.089, 14.401], [3.89, 1.25, 16.981], [9.589, 8.896, 14.707], [4.353, 3.804, 16.051], [8.811, 8.958, 16.937], [10.568, 2.252, 14.606]]}, "run_times": ["melt and quench of 2 cells with the learned potential PET-MAD, 64 runs (174 atoms): 2,757 to 5,370 s each on 4 vCPUs (AMD EPYC, Intel Xeon).", "r²SCAN relaxation, 128 runs (174 atoms): 119 to 1,285 s each on 16 vCPUs (AMD EPYC, Intel Xeon).", "HSE06 single point, 3 runs (174 atoms): 583 to 1,109 s each on 16 vCPUs (AMD EPYC, Intel Xeon)."]}